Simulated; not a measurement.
{"material": "amorphous Sc₀.₉Ta₀.₁O₁.₃₇N₀.₁₅ on monolayer WSe₂", "family": "amorphous insulators on monolayer channels", "design": {"channel": "WSe2", "host": "Sc", "guest": "Ta", "share": 0.1, "nitrogen": 0.1}, "what": "one cell of amorphous Sc₀.₉Ta₀.₁O₁.₃₇N₀.₁₅", "formula": "Sc38Ta4N6O58", "method": "Quenched from the melt with the learned potential PET-MAD, which also gave the vibrations, and relaxed with its cell in r²SCAN (our DFT code). The gap with vibrations is from one snapshot, so its difference from the gap at rest is noisy. A gap is at Γ. It passes over one filled level for every 20 anions, and up to as many empty ones that are spread over fewer than ten atoms. Our DFT code is version 0.2.0, and VASP is version 6.6.1, in our patched build r10. PET-MAD gives forces in two ways, as the gradient of its energy and by a quicker direct prediction, which needn't agree with it. This cell was quenched with the gradient, and the glasses in the method's own check against measurements with the direct forces. The optical permittivity is from r²SCAN in VASP.", "check_against_measurements": {"summary": "This method failed its check, against 20 barriers for holes by photoemission on MoS₂ and WS₂ of one or more layers. A change of insulator was 1.31 eV off (root mean square), where 0.5 was allowed and predicting no change gives 1.28. The values were 1.0 eV off, and the worst, one each of TiO₂ and ZnO, 2.5 eV. Three changes of channel on silica were 0.95 eV off, against 0.57. Six conduction edges by internal photoemission were from 0.4 eV too low to 1.4 eV too high. These figures are from before hydrogen was tethered to the anions in the melt. The channel's gap, which the barrier for electrons subtracts, is unchecked, as are the density, the permittivity and the bonds.", "properties": {}}, "caveats": ["By our own rule, a cell is partly crystallised if its cations' strongest Bragg peak is over half a perfect crystal's. Glassy ones have 0.15 to 0.4 of it, and some lie between.", "The hybrid's gaps of these glasses can miss those of real films by about 2 eV either way. Silica's is 9.9 eV against a measured 8.9 (Afanas'ev and Stesmans, 2000)."], "quench_ps": 14.7, "partly_crystallised": false, "density_g_cm3": 4.325, "optical_permittivity_zz": 4.548, "gap_ev": {"r2scan": 3.428, "hse06": 4.414, "dielectric_dependent_pbe0": 4.907, "dielectric_dependent_pbe0_with_vibrations": 4.967}, "cations": {"Sc": {"anions_around": 5.895, "median_bond_angstrom": 2.126}, "Ta": {"anions_around": 5.5, "median_bond_angstrom": 1.991}}, "largest_force_left_ev_angstrom": 0.034, "structure_from_learned_potential": {"lattice_angstrom": [[10.976, 0.0, 0.0], [0.0, 10.976, 0.0], [0.0, 0.0, 10.976]], "sites_fractional": [["O", 0.4019, 0.6615, 0.254], ["Sc", 0.3399, 0.2662, 0.6823], ["Sc", 0.2604, 0.2923, 0.3229], ["Sc", 0.2475, 0.0253, 0.1654], ["Sc", 0.0724, 0.6839, 0.7173], ["Sc", 0.4081, 0.658, 0.6945], ["O", 0.377, 0.9094, 0.2483], ["O", 0.0637, 0.2086, 0.4341], ["O", 0.132, 0.5421, 0.6042], ["O", 0.9499, 0.2866, 0.64], ["O", 0.9552, 0.7954, 0.1031], ["O", 0.691, 0.5658, 0.2922], ["Sc", 0.7037, 0.2708, 0.9314], ["Sc", 0.9475, 0.9423, 0.2125], ["O", 0.0133, 0.0357, 0.6017], ["Sc", 0.6381, 0.1038, 0.6476], ["Sc", 0.4781, 0.0974, 0.9482], ["Sc", 0.9855, 0.2629, 0.2674], ["Sc", 0.5875, 0.2909, 0.4435], ["Sc", 0.9551, 0.1541, 0.9979], ["O", 0.1667, 0.3243, 0.7165], ["O", 0.1121, 0.2052, 0.9205], ["O", 0.3735, 0.217, 0.8601], ["O", 0.0957, 0.91, 0.3356], ["N", 0.5998, 0.471, 0.5038], ["Sc", 0.5436, 0.6419, 0.3981], ["Sc", 0.5079, 0.7971, 0.1503], ["N", 0.8507, 0.2602, 0.1243], ["O", 0.1481, 0.8249, 0.6154], ["Sc", 0.8806, 0.419, 0.7677], ["O", 0.7845, 0.9987, 0.5874], ["O", 0.8885, 0.4022, 0.3402], ["Ta", 0.2736, 0.926, 0.6722], ["O", 0.1705, 0.6209, 0.1527], ["O", 0.6544, 0.3019, 0.2703], ["Sc", 0.7668, 0.4245, 0.1795], ["N", 0.8009, 0.01, 0.0817], ["Sc", 0.7871, 0.7141, 0.2277], ["Sc", 0.2473, 0.2729, 0.0102], ["O", 0.6146, 0.79, 0.3054], ["O", 0.8759, 0.1087, 0.3178], ["O", 0.8912, 0.5603, 0.1332], ["N", 0.5879, 0.6139, 0.75], ["Sc", 0.2404, 0.7667, 0.2532], ["Sc", 0.8902, 0.1489, 0.5142], ["O", 0.6045, 0.1765, 0.0661], ["O", 0.0267, 0.5313, 0.8357], ["O", 0.7456, 0.8363, 0.7886], ["O", 0.8248, 0.5384, 0.6304], ["Sc", 0.4959, 0.2745, 0.1809], ["Ta", 0.5607, 0.4374, 0.6737], ["O", 0.9098, 0.6406, 0.3746], ["O", 0.2209, 0.9361, 0.844], ["O", 0.2642, 0.4467, 0.9691], ["O", 0.5502, 0.0043, 0.5253], ["O", 0.1394, 0.2674, 0.1718], ["Ta", 0.7405, 0.1278, 0.192], ["Sc", 0.0376, 0.5578, 0.2673], ["O", 0.3634, 0.3941, 0.1957], ["Sc", 0.0761, 0.9011, 0.9651], ["Sc", 0.9416, 0.6432, 0.9725], ["O", 0.6259, 0.0413, 0.3008], ["O", 0.2364, 0.1017, 0.658], ["O", 0.0668, 0.0324, 0.1019], ["Sc", 0.7908, 0.5143, 0.4465], ["O", 0.6437, 0.4321, 0.0339], ["O", 0.6746, 0.7309, 0.5354], ["O", 0.6823, 0.7422, 0.062], ["O", 0.1342, 0.4366, 0.3603], ["O", 0.7974, 0.5984, 0.867], ["O", 0.6392, 0.1, 0.8398], ["Sc", 0.4362, 0.0313, 0.3793], ["Sc", 0.3517, 0.8155, 0.9234], ["Sc", 0.688, 0.9128, 0.9544], ["Sc", 0.6886, 0.9112, 0.4363], ["O", 0.4128, 0.8451, 0.7328], ["O", 0.8743, 0.2728, 0.8777], ["O", 0.3146, 0.9516, 0.5029], ["O", 0.8494, 0.8578, 0.3466], ["N", 0.3915, 0.4621, 0.7105], ["O", 0.3639, 0.1491, 0.0968], ["O", 0.7268, 0.2204, 0.53], ["O", 0.9987, 0.7796, 0.8548], ["O", 0.5177, 0.2589, 0.6263], ["Sc", 0.0708, 0.1639, 0.7479], ["Sc", 0.6263, 0.5957, 0.9507], ["Sc", 0.2531, 0.5487, 0.4703], ["Sc", 0.2141, 0.4826, 0.8032], ["O", 0.9688, 0.0267, 0.853], ["O", 0.1458, 0.6786, 0.3849], ["O", 0.2564, 0.1042, 0.329], ["O", 0.2526, 0.6699, 0.8008], ["N", 0.5014, 0.9144, 0.9902], ["O", 0.9193, 0.7603, 0.6214], ["Sc", 0.0958, 0.3612, 0.5451], ["Sc", 0.9048, 0.9236, 0.7125], ["O", 0.233, 0.8522, 0.0701], ["O", 0.4463, 0.6632, 0.0067], ["Sc", 0.1517, 0.0406, 0.461], ["Ta", 0.7391, 0.6857, 0.6922], ["Sc", 0.3299, 0.5495, 0.1059], ["Sc", 0.9991, 0.7817, 0.4494], ["O", 0.6856, 0.3751, 0.7812], ["O", 0.4454, 0.22, 0.3491], ["O", 0.3961, 0.6551, 0.5135], ["O", 0.2826, 0.3499, 0.5028]]}, "structure_after_r2scan": {"lattice_angstrom": [[10.994, -0.02, -0.041], [-0.02, 11.149, -0.148], [-0.041, -0.148, 10.791]], "sites_fractional": [["O", 0.3955, 0.6648, 0.2552], ["Sc", 0.3409, 0.2673, 0.6818], ["Sc", 0.2605, 0.2905, 0.3186], ["Sc", 0.2489, 0.0249, 0.1605], ["Sc", 0.0719, 0.6827, 0.7186], ["Sc", 0.4083, 0.6528, 0.6966], ["O", 0.3759, 0.9107, 0.2452], ["O", 0.0652, 0.2096, 0.4327], ["O", 0.1338, 0.5407, 0.604], ["O", 0.9516, 0.2857, 0.6386], ["O", 0.9348, 0.7845, 0.1212], ["O", 0.6891, 0.5669, 0.2937], ["Sc", 0.7066, 0.2685, 0.9321], ["Sc", 0.9442, 0.942, 0.212], ["O", 0.0113, 0.032, 0.5932], ["Sc", 0.6366, 0.1104, 0.6479], ["Sc", 0.4803, 0.0936, 0.9458], ["Sc", 0.9848, 0.2684, 0.269], ["Sc", 0.5891, 0.2927, 0.443], ["Sc", 0.9625, 0.1569, 0.9995], ["O", 0.1681, 0.3237, 0.7158], ["O", 0.1187, 0.1971, 0.9174], ["O", 0.3774, 0.2181, 0.8604], ["O", 0.097, 0.9083, 0.3336], ["N", 0.5992, 0.4716, 0.5069], ["Sc", 0.5435, 0.6416, 0.4008], ["Sc", 0.5033, 0.7953, 0.1542], ["N", 0.8483, 0.2587, 0.1241], ["O", 0.1511, 0.8223, 0.6188], ["Sc", 0.8828, 0.4149, 0.7692], ["O", 0.7804, 0.0032, 0.5898], ["O", 0.887, 0.4072, 0.3456], ["Ta", 0.2798, 0.9231, 0.6644], ["O", 0.1638, 0.6244, 0.1478], ["O", 0.6547, 0.3024, 0.2703], ["Sc", 0.7651, 0.425, 0.1822], ["N", 0.8004, 0.0087, 0.0824], ["Sc", 0.7874, 0.7168, 0.2319], ["Sc", 0.2523, 0.2728, 0.0074], ["O", 0.6111, 0.7896, 0.311], ["O", 0.8779, 0.1115, 0.3161], ["O", 0.8918, 0.5521, 0.1319], ["N", 0.5893, 0.6123, 0.7543], ["Sc", 0.2348, 0.7705, 0.2526], ["Sc", 0.8889, 0.1485, 0.5115], ["O", 0.6048, 0.1751, 0.0665], ["O", 0.0259, 0.5319, 0.8357], ["O", 0.7487, 0.8371, 0.7904], ["O", 0.8313, 0.5405, 0.6358], ["Sc", 0.4968, 0.2789, 0.1771], ["Ta", 0.5621, 0.4379, 0.6774], ["O", 0.9077, 0.6461, 0.3749], ["O", 0.2345, 0.9446, 0.8424], ["O", 0.258, 0.4448, 0.9688], ["O", 0.5449, 0.006, 0.5284], ["O", 0.135, 0.2585, 0.1664], ["Ta", 0.7398, 0.1283, 0.1921], ["Sc", 0.0343, 0.56, 0.2662], ["O", 0.3595, 0.3938, 0.1909], ["Sc", 0.0883, 0.9119, 0.9497], ["Sc", 0.947, 0.6436, 0.9799], ["O", 0.6269, 0.0418, 0.3041], ["O", 0.238, 0.0997, 0.6513], ["O", 0.0656, 0.0263, 0.0992], ["Sc", 0.7907, 0.5233, 0.45], ["O", 0.6398, 0.4288, 0.037], ["O", 0.6784, 0.7229, 0.5385], ["O", 0.6761, 0.7411, 0.0672], ["O", 0.1304, 0.4343, 0.3521], ["O", 0.797, 0.6076, 0.8745], ["O", 0.6361, 0.1102, 0.837], ["Sc", 0.4376, 0.0347, 0.3758], ["Sc", 0.3539, 0.8139, 0.9218], ["Sc", 0.6894, 0.8984, 0.9641], ["Sc", 0.685, 0.9122, 0.4393], ["O", 0.4141, 0.8391, 0.7275], ["O", 0.8791, 0.2711, 0.8775], ["O", 0.3129, 0.9466, 0.4936], ["O", 0.8477, 0.8636, 0.3537], ["N", 0.3932, 0.4608, 0.7161], ["O", 0.365, 0.1483, 0.0957], ["O", 0.7268, 0.2193, 0.5286], ["O", 0.0056, 0.7775, 0.8644], ["O", 0.5183, 0.2628, 0.6258], ["Sc", 0.0737, 0.1633, 0.742], ["Sc", 0.6244, 0.5913, 0.9552], ["Sc", 0.25, 0.548, 0.4642], ["Sc", 0.2129, 0.4848, 0.8015], ["O", 0.9729, 0.0282, 0.8471], ["O", 0.1433, 0.6787, 0.3849], ["O", 0.2581, 0.105, 0.3274], ["O", 0.2525, 0.6691, 0.8026], ["N", 0.5029, 0.9123, 0.9907], ["O", 0.9222, 0.7622, 0.6238], ["Sc", 0.0952, 0.363, 0.5429], ["Sc", 0.8996, 0.9267, 0.7085], ["O", 0.2312, 0.8508, 0.0659], ["O", 0.4443, 0.6621, 0.0066], ["Sc", 0.1524, 0.0435, 0.4587], ["Ta", 0.7417, 0.6831, 0.7001], ["Sc", 0.3254, 0.5507, 0.1051], ["Sc", 0.9993, 0.7865, 0.4499], ["O", 0.6905, 0.3778, 0.7849], ["O", 0.446, 0.2222, 0.3454], ["O", 0.3949, 0.6475, 0.5143], ["O", 0.28, 0.3525, 0.4993]]}, "run_times": ["r²SCAN and HSE06 on the channel in our DFT code, 2 runs (3 to 12 atoms): 24 to 45 s each on 16 vCPUs (AMD EPYC, Intel Xeon).", "melt and quench of the film with PET-MAD, 16 runs (138 atoms): 1,621 to 3,573 s each on 4 vCPUs (AMD EPYC).", "relaxation of the sheet on the film with PET-MAD and D3, 16 runs (174 atoms): 411 to 830 s each on 4 vCPUs (AMD EPYC).", "r²SCAN+rVV10 relaxation of the stack in our DFT code, 16 runs (174 atoms): 95 to 420 s each on 16 vCPUs (AMD EPYC, Intel Xeon).", "melt, quench and vibrations of the glass with PET-MAD, on its energy's gradient, 6 runs (106 atoms): 3,621 to 3,805 s each on 4 vCPUs (AMD EPYC).", "r²SCAN relaxation of the glass in our DFT code, 6 runs (106 atoms): 152 to 903 s each on 16 vCPUs (AMD EPYC, Intel Xeon).", "levels of the glass in our DFT code, once with HSE06 and twice with dielectric-dependent PBE0, 6 runs (106 atoms): 280 to 462 s each on 16 vCPUs (AMD EPYC, Intel Xeon)."]}